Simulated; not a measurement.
{"title": "Surface group's replacement, on amorphous InGaZnO₄ with 6.9 OH per nm²: EtSH replaces a surface OH with SEt, releasing H₂O", "sort": "surface group's replacement", "process": "Steps of this sort occur in a surface's treatment before or during atomic layer deposition. These molecules and this surface are one of many combinations that were calculated for comparison, and need not be a working process.", "equation": "OH* + EtSH → SEt* + H₂O", "notation": "A star marks what is bound to the surface.", "surface": "amorphous InGaZnO₄ with 6.9 OH per nm²", "molecules": ["EtSH, ethanethiol", "H₂O, water"], "series": [{"series": "on several surfaces: EtSH replaces a surface OH with SEt, releasing H₂O", "what_changes": "the surface", "here": "amorphous InGaZnO₄ with 6.9 OH per nm²"}, {"series": "on amorphous InGaZnO₄ with 6.9 OH per nm²: HY replaces a surface OH with Y, releasing H₂O", "what_changes": "the molecule HY", "here": "EtSH"}], "method": {"slab": "The slab was cut from a glass that the learned potential PET-MAD-S 1.6 quenched from the melt, and that r²SCAN+rVV10 relaxed to zero stress. Its lower part is held, and carries three split water molecules. That potential placed the water, and annealed the slab, and r²SCAN+rVV10 then chose among several forms. This is one patch of 1.2 nm² of one glass, whose sites differ from each other and from other patches'. For this record DFT relaxed all but the 49 held atoms of the slab's 105 (Ga₁₂In₁₂Zn₁₂H₁₄O₅₅), in a periodic cell of 10.83 by 10.76 Å at 88° (1.16 nm²) that is 27.5 Å high. Any DFT that went into making the slab beforehand, as for its lattice constants, was done in our DFT code, another plane-wave PAW code.", "dft": "Plane-wave PAW DFT in VASP 6.6.1, with a cutoff of 500 eV, the Γ point alone, Gaussian smearing of 0.01 eV and a dipole correction. Each gas is one molecule in a box, at the same cutoff. The PAW datasets are VASP's C_GW_new, Ga_d, H_GW, In_d, O_GW_new, S_h and Zn_GW, whose projectors are applied in real space on slabs. Structures were converged on r²SCAN+rVV10's own forces, to 0.03 eV/Å unless a doubt says otherwise, by our optimiser, in which a learned potential only chooses the next point. Each energy is then a single point from a fresh start, with its total moment held at a whole number. Where a closed shell on a slab had orbitals that polarise easily, or a narrow gap, a start with opposed moments was tried too, and a triplet if that won, if the gap was narrow or, in r²SCAN+rVV10, if one atom had filled and empty levels close together. A molecule with a small gap was tried at other total moments. Other methods began from r²SCAN+rVV10's moments, and on a slab kept an open shell's total. The lowest state is given, and that search can miss a lower one. The values in HSE06-D3(BJ), rev-vdW-DF2 and RPBE are such single points on r²SCAN+rVV10's structures, and not those methods' own minima or saddles. RPBE has no dispersion term, so can put a state that dispersion binds, as it does a large adsorbed molecule, far too high. Short launches in RPBE start each run, seed its spins, and print the charges of r²SCAN+rVV10's orbitals, which they then hold still. Their energies and forces, of which VASP can warn, aren't used.", "search": "Paths were searched with the potential PET-MAD (PET-MAD-S 1.6, learned from r²SCAN without spin), with D3(BJ) added. From 6 choices of reacting atoms it relaxed 224 poses with the bonds half made, tried to climb from 32 of them to saddles, and drove the bonds from 20 other starts, and found 41 paths, repeats included. The choices were of these sorts: in place of an OH bonded to one Ga, with the molecule's hydrogen going straight to the OH; in place of an OH bonded to one Ga, with the molecule's proton passed on by an OH bonded to one Ga; at a Ga atom bonded to four O, beside an OH bonded to one Ga, with the molecule's hydrogen going straight to the OH; at a Zn atom bonded to four O, beside an OH bonded to one Ga, with the molecule's hydrogen going straight to the OH. A second learned potential made 184 further searches for saddles and relaxed 200 poses of the adsorbed gas. 9 of the lowest paths were then tried in DFT. The record gives one that runs downhill from the gas if there is one, and otherwise the lowest, preferring those without side reactions. Each saddle has a negative curvature in DFT, and was followed down on both sides. A lower path, or another reaction altogether, may exist. Any barrier between the gas and the path's start wasn't searched for in DFT.", "zero_point_terms": "They are harmonic, from the vibrations of 19 atoms at and around the reacting bonds, with all the others held. Each is for r²SCAN+rVV10's own states, and needn't suit a method whose value is between others. DFT's are from central differences of 0.03 Å, which soften the turning of an X–H, so that a free H₂'s or HF's reads up to about 200i cm⁻¹. "}, "known_errors": ["This sort of step hasn't been checked against measurements. Where 17 of our saddles' energies from the gas were set against experiments, mostly for small molecules on silicon and metals, r²SCAN+rVV10 was off by 0.38 eV on average (70% of their mean size), and too low in 16. On the same structures the error was 0.30 eV (55%) in rev-vdW-DF2, 0.28 eV (51%) in RPBE. These checks, and any counts of repeated searches, are from calculations in our DFT code, another code. On our DFT code's structures for 81 cases, VASP's barriers and energies differed from that code's by a mean 0.016 eV in r²SCAN+rVV10 (1.4% of their mean size), by 0.009 eV or less in HSE06-D3(BJ) and RPBE (under 1%), and by 0.031 eV in rev-vdW-DF2 (3%). In the 38 quickest of 64 cases that were repeated whole, r²SCAN+rVV10's values differed by a median 0.013 eV (1%). But three of those searches ended with another path or site, and had values up to fourfold, or 1.5 eV, apart.", "In 97 random steps of this kind, searched with one potential, a second search with twice the tries found a path more than 0.1 eV lower, or one with no barrier, in 16, where barriers averaged 0.9 eV. Three slower ones hadn't ended, and neither search can find a mechanism that wasn't among its routes.", "In our DFT code, a finer k-mesh moved barriers and reaction energies by under 0.01 eV on average (under 1%), and by 0.17 eV at most.", "Energies are electronic ones, extrapolated to no smearing, with no zero-point, thermal or entropy terms and no spin–orbit coupling. They hold for this slab and coverage, and the slab's size wasn't varied for this case."], "reacting_bonds": {"site_and_mechanism": "at a Ga atom bonded to four O, beside an OH bonded to one Ga, with the molecule's hydrogen going straight to the OH", "bonds_to_form": ["H114–O66", "Ga70–S108"], "bonds_to_break": ["S108–H114"], "bonds_free_to_break_or_stay": ["Ga81–O66"]}, "outcome": "One saddle was found on the path.", "values": [{"quantity": "barrier", "definition": "The energy of the saddle less that of the path's start.", "eV": {"r²SCAN+rVV10": 0.22, "HSE06-D3(BJ)": 0.29, "rev-vdW-DF2": 0.26, "RPBE": 0.46}, "agreement": "The slab's 3 methods with dispersion span 0.07 eV, or 32% of r²SCAN+rVV10's value.", "zero_point_term_to_add_eV": {"r²SCAN+rVV10": -0.07}}, {"quantity": "saddle's energy from the gas", "definition": "The energy of the saddle less that of the reactants apart. It's negative where the saddle lies below the gas's level.", "eV": {"r²SCAN+rVV10": -0.62, "HSE06-D3(BJ)": -0.47, "rev-vdW-DF2": -0.42, "RPBE": 0.84}, "agreement": "The slab's 3 methods with dispersion agree on the sign, and span 0.20 eV, or 32% of r²SCAN+rVV10's value. RPBE, without dispersion, has the opposite sign to r²SCAN+rVV10.", "zero_point_term_to_add_eV": {"r²SCAN+rVV10": -0.02}}, {"quantity": "reverse barrier", "definition": "The energy of the saddle less that of the path's end.", "eV": {"r²SCAN+rVV10": 0.38, "HSE06-D3(BJ)": 0.4, "rev-vdW-DF2": 0.42, "RPBE": 0.64}, "agreement": "The slab's 3 methods with dispersion span 0.04 eV, or 11% of r²SCAN+rVV10's value.", "zero_point_term_to_add_eV": {"r²SCAN+rVV10": -0.11}}, {"quantity": "largest rise", "definition": "Each method's own largest rise from one state to a later one, between the reactants and the products, among the states that it calculated. In r²SCAN+rVV10 it's from the path's end to the products apart.", "eV": null, "withheld_because": ["The surface after the step isn't the equation's product, since Ga70–S108 parted again as it relaxed."]}, {"quantity": "adsorption energy", "definition": "The energy of the path's start less that of the reactants apart. It's negative where the gas binds, before it reacts. Places near the reacting sites were searched, and DFT also began from the lowest pose of a separate search over the whole face.", "eV": {"r²SCAN+rVV10": -0.84, "HSE06-D3(BJ)": -0.76, "rev-vdW-DF2": -0.68, "RPBE": 0.38}, "agreement": "The slab's 3 methods with dispersion agree on the sign, and span 0.16 eV, or 19% of r²SCAN+rVV10's value. RPBE, without dispersion, has the opposite sign to r²SCAN+rVV10.", "zero_point_term_to_add_eV": {"r²SCAN+rVV10": 0.05}}, {"quantity": "reaction energy", "definition": "The energy of the products apart less that of the reactants apart. It's negative where the step releases energy. The surface after was relaxed from this path's end, and may not be in its lowest form.", "eV": null, "withheld_because": ["The surface after the step isn't the equation's product, since Ga70–S108 parted again as it relaxed."]}, {"quantity": "reaction energy to the lowest product found", "definition": "The same equation's energy, to the lowest product of a separate search over sites and conformers, which a learned potential proposed and DFT relaxed. No path to that product was calculated. This case's series take this value. Its route or site, before it relaxed: in place of an OH bonded to one Ga, with the molecule's hydrogen going straight to the OH. In it Ga83 is bonded to O71, O67, O78 and S108; S108 is bonded to C107 and Ga83.", "eV": {"r²SCAN+rVV10": -0.64, "HSE06-D3(BJ)": -0.77, "rev-vdW-DF2": -0.62, "RPBE": -0.09}, "agreement": "The slab's 3 methods with dispersion agree on the sign, and span 0.15 eV, or 23% of r²SCAN+rVV10's value. RPBE, without dispersion, has the same sign as r²SCAN+rVV10."}, {"quantity": "reaction energy before anything leaves", "definition": "The energy of the path's end less that of the reactants apart.", "eV": {"r²SCAN+rVV10": -1.0, "HSE06-D3(BJ)": -0.88, "rev-vdW-DF2": -0.84, "RPBE": 0.2}, "agreement": "The slab's 3 methods with dispersion agree on the sign, and span 0.16 eV, or 16% of r²SCAN+rVV10's value. RPBE, without dispersion, has the opposite sign to r²SCAN+rVV10.", "zero_point_term_to_add_eV": {"r²SCAN+rVV10": 0.09}}, {"quantity": "desorption energy of what leaves", "definition": "The energy of the products apart less that of the path's end. It includes the surface's relaxation afterwards, and no barrier to it was searched for.", "eV": null, "withheld_because": ["The surface after the step isn't the equation's product, since Ga70–S108 parted again as it relaxed."]}], "rate_constants": {"about": "log₁₀ of rates in s⁻¹ over one saddle at one site, by harmonic transition-state theory. Each takes its method's energies, and r²SCAN+rVV10's quantum vibrations of the atoms that the zero-point terms cover, with those under 50 cm⁻¹ raised to that. The spread is that of the methods with dispersion. It isn't the whole error, since tunnelling, other paths, anharmonic motion and the other atoms' entropy are left out. None is given where a barrier is too low for the theory, or from a molecule that the method binds by under 3kT. They haven't been checked against measurements, and aren't rates of growth or etching.", "tables": [{"of": "From the gas over the saddle. It's for a free site and an ideal gas at 1 Torr, and holds while adsorbed molecules mostly desorb again. None is given where they would mostly fill the site.", "rates": [{"celsius": 200, "log10_per_second": {"r²SCAN+rVV10": null, "HSE06-D3(BJ)": null, "rev-vdW-DF2": 4.5, "RPBE": -8.9}}, {"celsius": 300, "log10_per_second": {"r²SCAN+rVV10": null, "HSE06-D3(BJ)": 4.3, "rev-vdW-DF2": 3.8, "RPBE": -7.3}}, {"celsius": 400, "log10_per_second": {"r²SCAN+rVV10": null, "HSE06-D3(BJ)": 3.7, "rev-vdW-DF2": 3.3, "RPBE": -6.1}}]}, {"of": "From the path's start over the saddle. The molecule can desorb instead, so this doesn't rank gases by how readily they react.", "rates": [{"celsius": 100, "log10_per_second": {"r²SCAN+rVV10": 10.3, "HSE06-D3(BJ)": 9.4, "rev-vdW-DF2": 9.7, "RPBE": null}, "spread_in_decades": 0.9}, {"celsius": 200, "log10_per_second": {"r²SCAN+rVV10": 10.7, "HSE06-D3(BJ)": 10.0, "rev-vdW-DF2": 10.2, "RPBE": null}, "spread_in_decades": 0.7}, {"celsius": 300, "log10_per_second": {"r²SCAN+rVV10": 11.0, "HSE06-D3(BJ)": 10.4, "rev-vdW-DF2": 10.6, "RPBE": null}, "spread_in_decades": 0.6}, {"celsius": 400, "log10_per_second": {"r²SCAN+rVV10": 11.2, "HSE06-D3(BJ)": 10.6, "rev-vdW-DF2": 10.8, "RPBE": null}, "spread_in_decades": 0.6}]}, {"of": "Backwards from the path's end over the saddle. The molecule can desorb instead, so this doesn't rank gases by how readily they react.", "rates": [{"celsius": 100, "log10_per_second": {"r²SCAN+rVV10": 9.0, "HSE06-D3(BJ)": 8.6, "rev-vdW-DF2": 8.4, "RPBE": null}, "spread_in_decades": 0.6}, {"celsius": 200, "log10_per_second": {"r²SCAN+rVV10": 9.8, "HSE06-D3(BJ)": null, "rev-vdW-DF2": 9.3, "RPBE": null}}, {"celsius": 300, "log10_per_second": {"r²SCAN+rVV10": 10.3, "HSE06-D3(BJ)": null, "rev-vdW-DF2": 9.9, "RPBE": null}}, {"celsius": 400, "log10_per_second": {"r²SCAN+rVV10": 10.6, "HSE06-D3(BJ)": null, "rev-vdW-DF2": 10.3, "RPBE": null}}]}]}, "notes": ["HSE06-D3(BJ)'s exact exchange is on VASP's coarser grid (PRECFOCK = Fast). "], "states": {"about": "All of these are r²SCAN+rVV10's, unless a key names another method. An atom's number is its place in the cell, and a bonded neighbour is any atom within about 1.3 times the sum of the covalent radii, which at a saddle can be a mere contact. Energies count from the surface before the step, with any arriving gas far away. An imaginary wavenumber is from DFT's curvature along a direction that the optimiser's model gave, so its size is roughly a lower limit. Stiff vibrations are the harmonic ones above 1300 cm⁻¹, of the atoms around the reacting bonds alone. A slab's gap and edges are those of the whole thin slab at its k-points, surface states and underside included, so they aren't the material's own. Where a molecule has no bound empty level, its LUMO is a state of its box. The dipole is the whole cell's, and is positive where its positive end is on top. Bader's charges are from VASP's smooth valence density, in basins that critic2 found, and in tests lay up to 0.23 e from those of our DFT code (about 6% of Si's, and 10% of H's). ", "in_order": [{"state": "the surface before the step", "is": "a minimum", "lengths_Å": {"Ga81–O66": 1.79}, "stiff_vibrations_per_cm": [3694], "bonded_neighbours_Å": {"O66": "H102 0.97, Ga81 1.79", "Ga70": "O79 1.82, O77 1.85, O56 1.88, O74 1.89", "Ga81": "O66 1.79, O79 1.86, O67 1.87, O69 1.91"}, "bader_charges_e": {"O66": -1.27, "Ga70": 1.89, "Ga81": 1.87}, "gap_eV": {"r²SCAN+rVV10": 1.87, "HSE06-D3(BJ)": 3.01}, "band_edges_from_the_vacuum_eV": {"r²SCAN+rVV10": {"highest_filled": -5.86, "lowest_empty": -3.99}, "HSE06-D3(BJ)": {"highest_filled": -6.69, "lowest_empty": -3.68}}, "dipole_e_Å": -0.34}, {"state": "the arriving gas", "is": "a molecule of C₂H₆S", "lengths_Å": {"S108–H114": 1.34}, "bonded_neighbours_Å": {"S108": "H114 1.34, C107 1.82", "H114": "S108 1.34"}, "bader_charges_e": {"S108": 0.02, "H114": -0.07}, "homo_lumo_gap_eV": {"r²SCAN+rVV10": 5.39, "HSE06-D3(BJ)": 5.79}}, {"state": "the path's start", "is": "a minimum", "energy_eV": -0.84, "lengths_Å": {"H114–O66": 2.16, "Ga70–S108": 2.76, "S108–H114": 1.35, "Ga81–O66": 1.8}, "bonded_neighbours_Å": {"O66": "H102 0.97, Ga81 1.80", "Ga70": "O79 1.84, O77 1.88, O74 1.91, O56 1.95, S108 2.76", "Ga81": "O66 1.80, O67 1.85, O79 1.85, O69 1.91", "S108": "H114 1.35, C107 1.83, Ga70 2.76", "H114": "S108 1.35"}, "bader_charges_e": {"O66": -1.3, "Ga70": 1.88, "Ga81": 1.86, "S108": -0.05, "H114": 0.02, "sum over the atoms from the gas": 0.09}, "gap_eV": {"r²SCAN+rVV10": 1.87, "HSE06-D3(BJ)": 3.01}, "dipole_e_Å": -0.1}, {"state": "the saddle", "is": "a saddle", "energy_eV": -0.62, "lengths_Å": {"H114–O66": 1.22, "Ga70–S108": 2.53, "S108–H114": 1.64, "Ga81–O66": 1.86}, "angles_deg": {"S108–H114–O66": 160, "Ga81–O66–H114": 97, "H114–S108–Ga70": 93}, "imaginary_wavenumber_per_cm": 585, "bonded_neighbours_Å": {"O66": "H102 0.98, H114 1.22, Ga81 1.86", "Ga70": "O79 1.88, O77 1.90, O74 1.92, O56 2.01, S108 2.53", "Ga81": "O67 1.81, O79 1.82, O66 1.86, O69 1.88", "S108": "H114 1.64, C107 1.83, Ga70 2.53", "H114": "O66 1.22, S108 1.64"}, "bader_charges_e": {"O66": -1.28, "Ga70": 1.84, "Ga81": 1.88, "S108": -0.48, "H114": 0.47}, "gap_eV": {"r²SCAN+rVV10": 1.9, "HSE06-D3(BJ)": 3.04}, "dipole_e_Å": 0.03}, {"state": "the path's end", "is": "a minimum", "energy_eV": -1.0, "lengths_Å": {"H114–O66": 0.96, "Ga70–S108": 2.53, "S108–H114": 2.98, "Ga81–O66": 2.11}, "bonded_neighbours_Å": {"O66": "H114 0.96, H102 1.02, Ga81 2.11", "Ga70": "O79 1.89, O77 1.91, O74 1.93, O56 1.96, S108 2.53", "Ga81": "O67 1.88, O69 1.89, O79 1.94, O66 2.11, S108 2.37", "S108": "C107 1.83, Ga81 2.37, Ga70 2.53", "H114": "O66 0.96"}, "bader_charges_e": {"O66": -1.32, "Ga70": 1.85, "Ga81": 1.8, "S108": -0.52, "H114": 0.64}, "gap_eV": {"r²SCAN+rVV10": 1.88, "HSE06-D3(BJ)": 3.01}, "dipole_e_Å": 0.13, "other_bonds_since_the_reactants": "Ga81–S108 formed"}, {"state": "the surface after the step", "is": "a minimum", "lengths_Å": {"Ga70–S108": 3.92}, "bonded_neighbours_Å": {"Ga70": "O79 1.83, O77 1.86, O74 1.89, O56 1.89", "Ga81": "O67 1.85, O79 1.89, O69 1.90, S108 2.20", "S108": "C107 1.84, Ga81 2.20"}, "bader_charges_e": {"Ga70": 1.89, "Ga81": 1.68, "S108": -0.49}, "gap_eV": {"r²SCAN+rVV10": 1.73, "HSE06-D3(BJ)": 2.59}, "band_edges_from_the_vacuum_eV": {"r²SCAN+rVV10": {"highest_filled": -5.85, "lowest_empty": -4.12}, "HSE06-D3(BJ)": {"highest_filled": -6.4, "lowest_empty": -3.81}}, "dipole_e_Å": -0.43, "other_bonds_since_the_reactants": "Ga81–S108 formed"}, {"state": "the leaving gas", "is": "a molecule of H₂O", "lengths_Å": {"H114–O66": 0.96}, "stiff_vibrations_per_cm": [1634, 3782, 3885], "bonded_neighbours_Å": {"O66": "H102 0.96, H114 0.96", "H114": "O66 0.96"}, "bader_charges_e": {"O66": -1.22, "H114": 0.61}, "homo_lumo_gap_eV": {"r²SCAN+rVV10": 7.2, "HSE06-D3(BJ)": 7.96}}]}, "structures": {"about": "Positions in Å of the reacting groups and the atoms that hold them, with the vacuum along +z. The slab is periodic in its plane, so two bonded atoms may be printed a cell apart. The minima and saddles are r²SCAN+rVV10's.", "the path's start": "O56 8.86 3.24 13.29; O66 7.10 6.13 17.50; O67 8.43 7.96 15.36; O69 10.30 6.69 16.96; Ga70 8.42 3.33 15.18; O74 9.86 2.12 15.48; O77 6.58 2.96 15.02; O79 9.15 5.00 15.42; Ga81 8.49 6.43 16.40; H102 6.64 6.98 17.64; C106 5.87 1.52 18.01; C107 6.33 2.94 18.25; S108 8.11 3.08 17.91; H109 4.79 1.44 18.15; H110 6.10 1.21 16.99; H111 6.37 0.83 18.71; H112 5.82 3.65 17.59; H113 6.17 3.25 19.29; H114 8.18 4.39 18.19", "the saddle": "O56 8.82 3.17 13.32; O66 7.04 6.10 17.11; O67 8.45 7.97 15.09; O69 10.24 6.68 16.87; Ga70 8.41 3.31 15.29; O74 9.90 2.12 15.51; O77 6.57 2.96 15.03; O79 9.23 5.01 15.19; Ga81 8.55 6.45 16.08; H102 6.75 6.90 17.58; C106 6.48 1.34 18.14; C107 6.50 2.85 18.26; S108 8.11 3.58 17.78; H109 5.49 0.97 18.44; H110 6.67 1.04 17.11; H111 7.24 0.89 18.79; H112 5.73 3.28 17.62; H113 6.31 3.17 19.29; H114 7.44 5.07 17.63", "the path's end": "O56 8.84 3.23 13.29; O66 7.52 7.27 18.14; O67 8.34 7.86 15.60; O69 10.37 6.65 16.99; Ga70 8.43 3.46 15.19; O74 9.84 2.18 15.52; O77 6.59 2.97 15.01; O79 9.23 5.17 15.15; Ga81 8.56 6.28 16.60; H102 6.92 8.05 17.87; C106 6.10 2.41 18.25; C107 6.34 3.90 18.07; S108 8.08 4.19 17.60; H109 5.06 2.22 18.52; H110 6.31 1.89 17.31; H111 6.75 2.01 19.04; H112 5.70 4.31 17.30; H113 6.15 4.44 19.01; H114 7.06 6.72 18.78"}, "run_times": ["search for the step's paths with the learned potential PET-MAD and D3(BJ) (114 atoms): 4,862 s on 16 vCPUs (AMD EPYC).", "first guesses at the step's saddles with the learned potential PET-MAD and D3(BJ) (114 atoms): 422 s on 16 vCPUs (AMD EPYC).", "searches for saddles and their ends with a learned potential, and not DFT, 3 runs (114 atoms): 25 to 237 s each on one shared H100.", "turning groups about their bonds, with no energies: 3 s on 4 vCPUs (Intel Xeon).", "relaxations with a learned potential, and not DFT, 2 runs (111 to 114 atoms): 22 to 31 s each on one shared H100.", "checks of the proposed structures with the learned potential PET-MAD and D3(BJ), 2 runs (114 atoms): 40 to 186 s each on 8 vCPUs (AMD EPYC, Intel Xeon).", "r²SCAN+rVV10 relaxation in VASP, with the learned potential PET-MAD choosing the steps, 11 runs (105 to 114 atoms): 822 to 3,540 s each on 32 vCPUs (AMD EPYC, Intel Xeon).", "r²SCAN+rVV10 single point in VASP, after a rough start in RPBE, 14 runs (105 to 114 atoms): 568 to 1,444 s each on 32 vCPUs (AMD EPYC, Intel Xeon).", "r²SCAN+rVV10 relaxation of a molecule in VASP, with the learned potential PET-MAD choosing the steps, 2 runs (3 to 9 atoms): 98 to 130 s each on 8 vCPUs (AMD EPYC, Intel Xeon).", "r²SCAN+rVV10 single point of a molecule in VASP, after a rough start in RPBE, 2 runs (3 to 9 atoms): 77 to 164 s each on 8 vCPUs (AMD EPYC, Intel Xeon).", "r²SCAN+rVV10 search for saddles and their ends in VASP, with the learned potential PET-MAD choosing the steps (114 atoms): 31,875 s on 32 vCPUs (Intel Xeon).", "search for the lowest product with the learned potential PET-MAD and D3(BJ) (114 atoms): 460 s on 16 vCPUs (AMD EPYC).", "rev-vdW-DF2 single point in VASP, after a rough start in RPBE, 6 runs (105 to 114 atoms): 471 to 849 s each on 16 vCPUs (AMD EPYC, Intel Xeon).", "RPBE single point in VASP, after a rough start in RPBE, 6 runs (105 to 114 atoms): 370 to 589 s each on 16 vCPUs (AMD EPYC, Intel Xeon).", "HSE06-D3(BJ) single point in VASP, after a rough start in RPBE, 6 runs (105 to 114 atoms): 1,035 to 4,437 s each on 32 vCPUs (AMD EPYC, Intel Xeon).", "rev-vdW-DF2 single point of a molecule in VASP, after a rough start in RPBE, 2 runs (3 to 9 atoms): 25 to 39 s each on 8 vCPUs (AMD EPYC).", "RPBE single point of a molecule in VASP, after a rough start in RPBE, 2 runs (3 to 9 atoms): 17 to 20 s each on 8 vCPUs (Intel Xeon).", "HSE06-D3(BJ) single point of a molecule in VASP, after a rough start in RPBE, 2 runs (3 to 9 atoms): 23 to 41 s each on 8 vCPUs (Intel Xeon).", "r²SCAN+rVV10 force constants by finite differences in VASP, 5 runs (105 to 114 atoms): 11,073 to 20,872 s each on 32 vCPUs (AMD EPYC, Intel Xeon).", "r²SCAN+rVV10 force constants by finite differences in VASP, 2 runs (3 to 9 atoms): 392 to 1,862 s each on 8 vCPUs (Intel Xeon)."]}